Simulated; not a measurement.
{"formula": "MgBeTe2", "space_group": "I-42d", "property": "relaxed structure and formation energy", "method": {"name": "r²SCAN+rVV10", "program": "our DFT code", "known_error": "On compounds with a large volume per atom in our tests, it missed measured formation enthalpies by 0.06 eV per atom and volumes by 1.7% on average. Its competing phases and elements may have used any of our builds. Put on one zero, their energies agreed within 0.13 meV per atom in nine of ten, but about one magnetic run in fifty ended in another state."}, "notes": ["A learned potential took the relaxation's first steps, and DFT finished it. No distortion of lower symmetry was looked for, except any that an order of spins or orbitals brings, so the crystal may be unstable against one.", "The values with spin–orbit coupling rest on a further run, with no atom moved. All the others leave it out. In our tests on six compounds, our DFT code and VASP differed by 0.01 eV per atom on average in the coupling's effect on the formation energy.", "The hull is built from a list of measured and predicted phases of these elements, in the same method. Most of those were relaxed by a learned potential and then loosely by DFT, which in a few left the potential's cell as it was.", "The formation energy is relative to hcp Mg, hcp Be and trigonal Te.", "Our list of phases has no other structure of this formula, so none was compared.", "The gap in r²SCAN+rVV10 is typically 20 to 30% too narrow, by our tests.", "With spin–orbit coupling a gap in r²SCAN+rVV10 is usually too narrow, so it needn't be nearer the real one than the gap without."], "structure": {"cell": {"a": 6.129, "c": 11.684}, "sites": [["Mg", "4a", 0, 0, 0], ["Be", "4b", 0, 0, 0.5], ["Te", "8d", 0.294, 0.25, 0.125]], "relaxed_in": "r²SCAN+rVV10", "before_relaxation": {"source": "a calculated one, made by putting other elements into a structure from the Materials Project or the Crystallography Open Database and relaxing it with the learned potential PET-OMat", "space_group": "I-42d", "cell": {"a": 6.176, "c": 11.771}, "sites": [["Mg", "4a", 0, 0, 0], ["Be", "4b", 0, 0, 0.5], ["Te", "8d", 0.2961, 0.25, 0.125]]}}, "values": {"formation_energy_eV_per_atom": -0.707, "energy_above_hull_meV_per_atom": 38, "cohesive_energy_eV_per_atom": 3.38, "band_gap_eV": 2.47, "gap_is_direct": true, "least_direct_gap_eV": 2.47, "density_g_per_cm3": 4.37, "volume_Å3_per_atom": 27.43, "magnetic_order": "none", "formation_energy_with_spin_orbit_eV_per_atom": -0.697, "band_gap_with_spin_orbit_eV": 2.21, "least_direct_gap_with_spin_orbit_eV": 2.21, "dimensions_of_bonding": 3, "is_polar": false, "nearest_neighbours_Å": {"Be–Te": 2.46, "Mg–Te": 2.78}, "neighbours": {"Mg": "4 Te at 2.78 Å [MgTe₄ tetrahedron, angles 106 to 117°]", "Be": "4 Te at 2.46 Å [BeTe₄ tetrahedron]", "Te": "2 Be at 2.46 Å (118° apart) and 2 Mg at 2.78 Å"}, "lowest_mixture_of_other_formulas": [{"formula": "BeTe", "space_group": "F-43m", "share_of_atoms": 0.5, "formation_energy_eV_per_atom": -0.461, "structure_is_from": "the Materials Project"}, {"formula": "MgTe", "space_group": "P6_3mc", "share_of_atoms": 0.5, "formation_energy_eV_per_atom": -1.029, "structure_is_from": "the Materials Project"}], "energy_above_that_mixture_meV_per_atom": 38}, "notes_on_the_results": {"notes": ["Through its 4 Te, Mg shares corners with 4 Mg (Mg–Te–Mg 99°) and 8 Be. Through its 4 Te, Be shares corners with 8 Mg and 4 Be (Be–Te–Be 118°).", "No moments survive from a start with parallel spins.", "The band gap is direct, at Γ."]}, "run_times": {"relaxation_and_ground_state": ["Our DFT code, r²SCAN+rVV10 single point, 3 runs (8 atoms): from 4 s (32 k-points) to 13 s (200 k-points) on 4 vCPUs (Intel Xeon), summing to 29 s.", "Our DFT code, r²SCAN+rVV10 relaxation (8 atoms, 75 k-points, 5 steps): 9 s on 4 vCPUs (Intel Xeon 6975P-C).", "Our DFT code, r²SCAN+rVV10 single point with band energies, 2 runs (8 atoms, 75 k-points): 6 s (bands at 3 k-points) and 16 s (bands at 49 k-points) on 4 vCPUs (Intel Xeon 6975P-C).", "Our DFT code, r²SCAN+rVV10+SOC single point with band energies, 2 runs (8 atoms, 32 k-points): 13 s (bands at 9 k-points) and 18 s (with a search for the band edges over many further k-points) on 4 vCPUs.", "Together these used 6.1 vCPU-minutes."]}}